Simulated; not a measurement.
{"formula": "K5TlF6", "space_group": "C2/m", "property": "band gap", "method": {"name": "HSE06, without phonons or spin–orbit coupling, but for the values that name the coupling", "program": "dft", "known_error": "In our tests on ten halides of Tl or Pb, HSE06 without spin–orbit coupling missed the measured gap by 0.3 eV on average, either way."}, "notes": ["HSE06's band edges were sought on its k-mesh, at points where the ground state's bands lie at or near their edges, and where its own levels pointed to a narrower gap. So a place that symmetry doesn't fix is usually taken from those bands, and is only rough.", "The change that spin–orbit coupling makes to the gap is from HSE06 made self-consistent with it.", "In our tests on five halides of Tl or Pb, HSE06's gap with the coupling was 0.4 to 1.0 eV narrower than the measured one.", "Coordinates of k are in the reciprocal axes of the conventional cell."], "structure": {"cell": {"a": 6.57, "b": 11.376, "c": 6.569, "beta": 109.5}, "sites": [["K", "2a", 0, 0, 0], ["K", "4g", 0, 0.3349, 0], ["K", "4h", 0, 0.1669, 0.5], ["Tl", "2d", 0, 0.5, 0.5], ["F", "4i", 0.2431, 0, 0.7545], ["F", "8j", 0.2442, 0.1708, 0.2453]], "relaxed_in": "r²SCAN", "starting_structure": "a calculated one from the Alexandria database"}, "values": {"band_gap_eV": 6.08, "gap_type": "indirect", "valence_top_at": "near k = (0.58, 0, 0.15)", "conduction_bottom_at": "zone-boundary point k = (0, 0, 0.5)", "least_direct_gap_eV": 6.12, "least_direct_gap_at": "zone-boundary point k = (0, 0, 0.5)", "band_gap_with_spin_orbit_eV": 5.73, "least_direct_gap_with_spin_orbit_eV": 5.77}, "ground_state": {"method": "r²SCAN", "program": "dft", "energy_above_hull_meV_per_atom": 9, "band_gap_eV": 5.25, "band_gap_with_spin_orbit_eV": 4.86, "magnetic_order": "none"}, "run_times": {"this_property": ["HSE06 single point with band energies, 2 runs (12 atoms, 3×3×3 k-mesh): 8 s (bands at 2 k-points) and 18 s (bands at 7 k-points) on 16 vCPUs.", "HSE06+SOC single point with band energies (12 atoms, 3×3×3 k-mesh, bands at 2 k-points): 42 s on 16 vCPUs (AMD EPYC).", "Together these used 18 vCPU-minutes."]}}